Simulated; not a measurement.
{"formula": "C9H18ClN", "space_group": "P2_1", "property": "electric field gradients and quadrupole couplings", "method": {"name": "r²SCAN+rVV10", "program": "dft", "known_error": "In our tests on 74 crystals, 83 quadrupole couplings of various elements lay typically 10% from the measured ones, and within 25% four times in five, though small ones can be far off."}, "notes": ["The gradients are for atoms at rest. Vzz is the tensor's principal value of largest size. A coupling is the size of eQVzz/h, for the isotope's tabulated quadrupole moment Q (Stone, IAEA, INDC(NDS)-0833, 2021). A site's number counts its element's sites in the structure's order.", "Our tests had no ²H, and no ¹⁴N in a molecule. Where water or a CH₃, NH₃ or NH₄ group turns, a measured coupling is an average, and can be far smaller.", "The remaining notes are on the crystal's structure and ground state.", "In a crystal of molecules, the gap in r²SCAN+rVV10 was typically 35 to 45% narrower than by G₀W₀ in our tests."], "caution": "Some of these results are doubtful; see the notes after them.", "values": {"sites": {"C1": {"Vzz_1e21_V_per_m2": 3.32, "asymmetry": 0.14}, "C2": {"Vzz_1e21_V_per_m2": -0.93, "asymmetry": 0.8}, "C3": {"Vzz_1e21_V_per_m2": 4.09, "asymmetry": 0.24}, "C4": {"Vzz_1e21_V_per_m2": 0.88, "asymmetry": 0.58}, "C5": {"Vzz_1e21_V_per_m2": 0.52, "asymmetry": 0.88}, "C6": {"Vzz_1e21_V_per_m2": 3.88, "asymmetry": 0.09}, "C7": {"Vzz_1e21_V_per_m2": 0.65, "asymmetry": 0.7}, "C8": {"Vzz_1e21_V_per_m2": 0.98, "asymmetry": 0.63}, "C9": {"Vzz_1e21_V_per_m2": 0.43, "asymmetry": 0.13}, "H1": {"Vzz_1e21_V_per_m2": 2.7, "asymmetry": 0.04, "isotope": "2H", "quadrupole_coupling_size_MHz": 0.187, "highest_NQR_line_MHz": 0.142}, "H2": {"Vzz_1e21_V_per_m2": 2.55, "asymmetry": 0.09, "isotope": "2H", "quadrupole_coupling_size_MHz": 0.176, "highest_NQR_line_MHz": 0.136}, "H3": {"Vzz_1e21_V_per_m2": 2.05, "asymmetry": 0.02, "isotope": "2H", "quadrupole_coupling_size_MHz": 0.141, "highest_NQR_line_MHz": 0.107}, "H4": {"Vzz_1e21_V_per_m2": 2.73, "asymmetry": 0.07, "isotope": "2H", "quadrupole_coupling_size_MHz": 0.189, "highest_NQR_line_MHz": 0.145}, "H5": {"Vzz_1e21_V_per_m2": 2.68, "asymmetry": 0.01, "isotope": "2H", "quadrupole_coupling_size_MHz": 0.185, "highest_NQR_line_MHz": 0.139}, "H6": {"Vzz_1e21_V_per_m2": 2.77, "asymmetry": 0.02, "isotope": "2H", "quadrupole_coupling_size_MHz": 0.191, "highest_NQR_line_MHz": 0.144}, "H7": {"Vzz_1e21_V_per_m2": 2.79, "asymmetry": 0.09, "isotope": "2H", "quadrupole_coupling_size_MHz": 0.193, "highest_NQR_line_MHz": 0.149}, "H8": {"Vzz_1e21_V_per_m2": 2.78, "asymmetry": 0.05, "isotope": "2H", "quadrupole_coupling_size_MHz": 0.192, "highest_NQR_line_MHz": 0.146}, "H9": {"Vzz_1e21_V_per_m2": 2.79, "asymmetry": 0.02, "isotope": "2H", "quadrupole_coupling_size_MHz": 0.193, "highest_NQR_line_MHz": 0.145}, "H10": {"Vzz_1e21_V_per_m2": 2.71, "asymmetry": 0.05, "isotope": "2H", "quadrupole_coupling_size_MHz": 0.187, "highest_NQR_line_MHz": 0.143}, "H11": {"Vzz_1e21_V_per_m2": 2.68, "asymmetry": 0.08, "isotope": "2H", "quadrupole_coupling_size_MHz": 0.185, "highest_NQR_line_MHz": 0.142}, "H12": {"Vzz_1e21_V_per_m2": 2.78, "asymmetry": 0.03, "isotope": "2H", "quadrupole_coupling_size_MHz": 0.192, "highest_NQR_line_MHz": 0.146}, "H13": {"Vzz_1e21_V_per_m2": 2.65, "asymmetry": 0.09, "isotope": "2H", "quadrupole_coupling_size_MHz": 0.183, "highest_NQR_line_MHz": 0.142}, "H14": {"Vzz_1e21_V_per_m2": 2.67, "asymmetry": 0.04, "isotope": "2H", "quadrupole_coupling_size_MHz": 0.184, "highest_NQR_line_MHz": 0.14}, "H15": {"Vzz_1e21_V_per_m2": 2.82, "asymmetry": 0.03, "isotope": "2H", "quadrupole_coupling_size_MHz": 0.195, "highest_NQR_line_MHz": 0.148}, "H16": {"Vzz_1e21_V_per_m2": 2.77, "asymmetry": 0.06, "isotope": "2H", "quadrupole_coupling_size_MHz": 0.192, "highest_NQR_line_MHz": 0.147}, "H17": {"Vzz_1e21_V_per_m2": 2.79, "asymmetry": 0.03, "isotope": "2H", "quadrupole_coupling_size_MHz": 0.193, "highest_NQR_line_MHz": 0.146}, "H18": {"Vzz_1e21_V_per_m2": 2.73, "asymmetry": 0.02, "isotope": "2H", "quadrupole_coupling_size_MHz": 0.189, "highest_NQR_line_MHz": 0.143}, "N": {"Vzz_1e21_V_per_m2": -3.07, "asymmetry": 0.04, "isotope": "14N", "quadrupole_coupling_size_MHz": 1.52, "highest_NQR_line_MHz": 1.15}, "Cl": {"Vzz_1e21_V_per_m2": 3.12, "asymmetry": 0.21, "Vzz_axis": "towards a neighbouring H", "isotope": "35Cl", "quadrupole_coupling_size_MHz": 6.17, "highest_NQR_line_MHz": 3.11}}}, "structure": {"cell": {"a": 5.941, "b": 10.21, "c": 7.784, "beta": 96.29}, "sites": [["C", "2a", -0.0009, 0, 0.1195], ["C", "2a", 0.0574, 0.1471, 0.1151], ["C", "2a", 0.191, 0.578, 0.6272], ["C", "2a", 0.159, 0.5275, 0.1939], ["C", "2a", 0.2013, 0.6688, 0.9292], ["C", "2a", 0.1349, 0.9276, 0.4142], ["C", "2a", 0.2145, 0.5281, 0.0075], ["C", "2a", 0.3124, 0.6707, 0.7621], ["C", "2a", 0.4272, 0.4479, -0.0031], ["H", "2a", 0.0021, 0.5785, 0.2133], ["H", "2a", 0.0631, 0.6307, 0.5428], ["H", "2a", 0.1734, 0.3843, 0.7107], ["H", "2a", 0.1195, 0.926, 0.0865], ["H", "2a", 0.1399, 0.1908, 0.2338], ["H", "2a", 0.1542, 0.1695, 0.0078], ["H", "2a", 0.0753, 0.9015, 0.5369], ["H", "2a", 0.1471, 0.4267, 0.24], ["H", "2a", 0.2617, 0.7479, 0.0165], ["H", "2a", 0.3075, 0.5315, 0.5474], ["H", "2a", 0.2158, 0.8434, 0.3607], ["H", "2a", 0.3068, 0.7688, 0.706], ["H", "2a", 0.2513, 0.0101, 0.4335], ["H", "2a", 0.298, 0.5756, 0.2733], ["H", "2a", 0.4022, 0.3483, 0.042], ["H", "2a", 0.4791, 0.44, 0.8671], ["H", "2a", 0.4913, 0.6455, 0.7878], ["H", "2a", 0.4343, 0.9919, 0.9179], ["N", "2a", 0.0659, 0.4671, 0.7052], ["Cl", "2a", 0.3387, 0.2301, 0.6234]], "relaxed_in": "r²SCAN+rVV10", "starting_structure": "a measured one from the Crystallography Open Database"}, "ground_state": {"method": "r²SCAN+rVV10", "program": "dft", "energy_above_hull_meV_per_atom": 127, "magnetic_order": "none"}, "notes_on_the_results": {"notes": ["By Löwdin's projections, Cl's p orbital along the axis of Vzz holds 1.85 electrons, and the two across it 1.94 each on average. These counts move charge from anions to cations, so they compare only between sites with like neighbours, and to about 0.03 electron. In our tests an imbalance of under 0.2 electron followed the gradient poorly.", "Where the asymmetry is near 1, Vzz's sign and axis say little.", "The remaining notes are on the crystal's structure and ground state.", "Its volume ends 5% smaller than in the measured structure from which it began. The calculation leaves out thermal and zero-point expansion."]}, "run_times": {"this_property": ["r²SCAN+rVV10 single point with electric field gradients (58 atoms, 80 k-points): 20 s on 16 vCPUs (AMD EPYC).", "r²SCAN+rVV10 single point (58 atoms, 80 k-points): 36 s on 16 vCPUs (AMD EPYC).", "Together these used 15 vCPU-minutes."]}}